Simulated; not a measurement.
{"material": "amorphous As₃₉Se₅₅S₆", "nominal_atomic_percent": {"As": 39.0, "S": 6.0, "Se": 55.0}, "how_its_cells_were_made": "A learned potential (a NEP) cooled 6 melts of about 100 atoms (starting temperature 1200 K) at 0.7 K/ps, under 0.3 GPa, and another, PET-MAD, annealed them. VASP, in r²SCAN+rVV10 without spin, then relaxed each glass's atoms and volume at 0 K. The melts were cooled under a load, which was chosen to bring six trial glasses near their measured densities. So fast a quench leaves more disorder than a real glass has, and the composition may really crystallise or unmix.", "cell": "Number 2 of 6. One cell's values scatter about the glass's.", "atoms_in_the_cell": {"As": 40, "S": 6, "Se": 56}, "structure": {"method": "A learned potential's quench, last relaxed in r²SCAN+rVV10 by our DFT code.", "cubic_cell_side_angstrom": 14.258, "positions_angstrom": {"As": [[11.6, 5.18, 14.21], [0.42, 11.74, 8.94], [13.39, 4.61, 9.99], [11.69, 3.28, 6.8], [5.44, 7.22, 12.99], [9.96, 12.03, 2.44], [4.8, 14.16, 12.94], [1.42, 2.41, 5.46], [4.48, 0.89, 6.93], [7.15, 8.27, 7.84], [10.14, 10.2, 6.85], [11.84, 9.61, 0.81], [3.85, 4.39, 0.98], [13.95, 9.74, 6.15], [6.43, 11.28, 1.45], [5.81, 10.97, 12.33], [1.78, 8.59, 12.28], [0.77, 1.7, 2.04], [7.53, 8.52, 4.35], [5.39, 7.46, 2.1], [11.53, 3.77, 3.05], [7.49, 2.29, 12.62], [12.43, 13.29, 0.49], [9.57, 0.91, 9.98], [2.63, 13.46, 6.78], [1.77, 8.14, 3.86], [9.1, 0.25, 6.46], [3.74, 7.43, 9.56], [10.98, 6.68, 8.29], [1.1, 4.1, 13.43], [8.22, 8.29, 11.55], [12.46, 9.54, 4.19], [4.13, 3.28, 11.35], [2.5, 7.27, 0.23], [9.28, 4.05, 6.44], [8.01, 3.1, 1.77], [12.75, 9.29, 11.74], [14.14, 13.15, 3.79], [13.09, 0.23, 11.15], [2.84, 5.67, 6.74]], "S": [[6.25, 2.31, 3.04], [7.28, 8.37, 13.65], [3.2, 9.4, 10.74], [7.58, 0.67, 11.05], [3.54, 2.97, 9.18], [7.42, 6.97, 5.98]], "Se": [[2.0, 0.06, 3.34], [0.01, 7.45, 11.14], [2.07, 9.14, 1.62], [3.8, 2.6, 5.35], [7.43, 10.39, 10.63], [13.36, 3.48, 12.11], [9.16, 3.75, 11.61], [14.18, 14.11, 13.29], [0.32, 10.35, 12.95], [4.5, 12.69, 2.04], [10.97, 12.13, 4.58], [13.93, 11.86, 1.75], [4.75, 12.73, 11.01], [10.72, 8.35, 5.41], [9.52, 2.42, 3.5], [1.62, 13.85, 8.92], [12.72, 12.31, 10.22], [13.38, 11.93, 6.92], [12.96, 0.86, 3.0], [3.42, 12.62, 14.24], [9.7, 9.67, 1.91], [10.81, 0.12, 11.93], [9.07, 13.26, 8.54], [3.96, 5.66, 3.01], [12.0, 2.83, 9.14], [12.09, 2.94, 0.86], [1.6, 10.37, 4.79], [5.88, 5.1, 14.13], [6.49, 6.68, 10.87], [0.4, 6.16, 0.35], [8.03, 2.25, 7.36], [4.73, 8.56, 7.67], [4.65, 12.07, 7.16], [0.99, 4.23, 7.03], [11.43, 1.03, 6.19], [4.69, 2.16, 1.51], [7.69, 12.38, 3.18], [10.85, 5.91, 2.15], [5.18, 9.05, 3.88], [2.49, 5.12, 11.76], [7.21, 12.42, 13.71], [5.53, 13.49, 5.46], [13.78, 7.37, 3.94], [10.33, 8.89, 8.96], [1.72, 7.23, 8.19], [7.56, 6.71, 2.67], [9.0, 5.31, 8.51], [8.6, 1.3, 0.28], [11.24, 8.08, 13.32], [2.89, 1.44, 12.22], [9.26, 5.12, 13.5], [4.61, 4.66, 8.26], [7.67, 10.37, 6.73], [1.02, 3.67, 3.46], [11.47, 11.41, 13.47], [11.63, 6.22, 10.58]]}}, "density": {"method": "The volume that VASP's r²SCAN+rVV10 gave after the learned potential's quench.", "known_error": "It was about 4% under the measured density in 32 chalcogenide glasses and films.", "g_per_cm3": 4.36}, "thermal_conductivity": {"method": "Calculated by the harmonic theory of Allen and Feldman, in r²SCAN+rVV10 without spin, by our plane-wave PAW DFT code. That relaxed the cell's atoms again at its volume, to 0.003 eV/Å, and found its force constants by perturbation theory, at 300 eV and Γ. They were interpolated to 4×4×4 wavevectors, with the long-ranged forces of the Born charges. A mode's diffusivity sums its couplings to the others by the heat flux, and we gave that sum's delta function a Gaussian's standard deviation of 0.38 meV, which is four spacings of the lower half of the modes. The modes have Bose–Einstein statistics, and the structure is frozen at every temperature. Anharmonicity, the long free paths of sound waves, any electrons' heat and a film's interfaces are left out.", "known_error": "It usually reads low, and it failed its check on changes. For about 35 chalcogenide glasses and films at room temperature, it gave a median of about 0.75 of the measured value, and 0.6 to 1.15 for eight in ten. Most bulk selenides read about 0.7, as did Ge₂Sb₂Te₅, the best-measured film, while one laboratory's films and two Te-rich glasses mostly read high. It followed the changes among bulk Ge–Ga–Se glasses, but among like tellurides it did worse than assuming none. Other temperatures are unchecked, and many such glasses soften or crystallise below 600 K.", "at_300_k_w_per_m_k": 0.152, "along_x_y_and_z_at_300_k_w_per_m_k": [0.137, 0.149, 0.17], "by_temperature_w_per_m_k": {"100 K": 0.134, "150 K": 0.144, "200 K": 0.149, "250 K": 0.151, "300 K": 0.152, "400 K": 0.153, "500 K": 0.154, "600 K": 0.154}}, "dielectric_response": {"method": "Perturbation theory in r²SCAN+rVV10 by our DFT code, on one shifted k-point, with the ions' part from the harmonic modes at Γ. One soft mode can dominate that part in a cell.", "known_error": "These weren't checked against measurements, and defect levels in a quenched cell's gap can inflate them. In 99 chalcogenide cells the electronic constant was a median 6% above that of a method in VASP, and the static one 9%.", "electronic_dielectric_constant": 8.48, "static_dielectric_constant": 13.7, "mean_born_charges_e": {"As": 1.86, "S": -1.33, "Se": -1.19}}, "run_times": ["r²SCAN+rVV10 relaxation, perturbation theory with a field and Allen–Feldman sums in our DFT code (102 atoms): 1,153 s on 16 vCPUs (AMD EPYC)."]}